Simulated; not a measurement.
{"formula": "CsLi2ScI6", "space_group": "R-3", "property": "relaxed structure and formation energy", "method": {"name": "r²SCAN+rVV10", "program": "our DFT code"}, "notes": ["A learned potential took the relaxation's first steps, and DFT finished it. No distortion of lower symmetry was looked for, except any that an order of spins or orbitals brings, so the crystal may be unstable against one.", "The values with spin–orbit coupling rest on a further run, with no atom moved. All the others leave it out. In our tests on six compounds, our DFT code and VASP differed by 0.01 eV per atom on average in the coupling's effect on the formation energy.", "The hull is built from a list of measured and predicted phases of these elements, in the same method. Most of those were relaxed by a learned potential and then loosely by DFT, which in a few left the potential's cell as it was.", "In our tests the cohesive energies of 22 transition metals missed by 0.4 eV per atom on average, and a compound carries its elements' errors in proportion.", "The formation energy is relative to bcc Cs, bcc Li, hcp Sc (ferromagnetic in r²SCAN+rVV10, unlike the real metal; the moments lower that metal by about 40 meV per Sc atom) and solid I₂.", "Our list of phases has no other structure of this formula, so none was compared.", "The gap of a halide in r²SCAN+rVV10 is typically 25 to 35% too narrow, by our tests.", "With spin–orbit coupling a gap in r²SCAN+rVV10 is usually too narrow, so it needn't be nearer the real one than the gap without."], "values": {"formation_energy_eV_per_atom": -1.462, "energy_above_hull_meV_per_atom": 41, "cohesive_energy_eV_per_atom": 3.16, "band_gap_eV": 2.68, "gap_is_direct": false, "least_direct_gap_eV": 2.74, "density_g_per_cm3": 3.78, "volume_Å3_per_atom": 41.93, "magnetic_order": "none", "formation_energy_with_spin_orbit_eV_per_atom": -1.446, "band_gap_with_spin_orbit_eV": 2.35, "least_direct_gap_with_spin_orbit_eV": 2.4, "dimensions_of_bonding": 3, "is_polar": false, "nearest_neighbours_Å": {"Sc–I": 2.89, "Li–I": 2.95, "Cs–I": 3.81}, "neighbours": {"Cs": "6 I at 3.81 Å", "Li": "6 I (3 at 2.95 and 3 at 3.02 Å) [LiI₆ octahedron, angles 86 to 92°]", "Sc": "6 I at 2.89 Å [ScI₆ octahedron]", "I": "1 Sc at 2.89 Å, 2 Li at 2.95 and 3.02 Å and 1 Cs at 3.81 Å"}, "lowest_mixture_of_other_formulas": [{"formula": "Cs2LiScI6", "space_group": "P-3m1", "share_of_atoms": 0.5, "formation_energy_eV_per_atom": -1.612, "structure_is_from": "our own calculations"}, {"formula": "LiI", "space_group": "Fm-3m", "share_of_atoms": 0.3, "formation_energy_eV_per_atom": -1.365, "structure_is_from": "the Materials Project"}, {"formula": "ScI3", "space_group": "R-3", "share_of_atoms": 0.2, "formation_energy_eV_per_atom": -1.437, "structure_is_by_analogy": true}], "energy_above_that_mixture_meV_per_atom": 41}, "structure": {"cell": {"a": 7.321, "c": 27.101}, "sites": [["Cs", "3a", 0, 0, 0], ["Li", "6c", 0, 0, 0.1669], ["Sc", "3b", 0, 0, 0.5], ["I", "18f", 0.0067, 0.3264, 0.4387]], "relaxed_in": "r²SCAN+rVV10", "before_relaxation": {"source": "a calculated one from the Alexandria database", "space_group": "R-3", "cell": {"a": 7.417, "c": 27.718}, "sites": [["Cs", "3a", 0, 0, 0], ["Li", "6c", 0, 0, 0.1675], ["Sc", "3b", 0, 0, 0.5], ["I", "18f", 0.0043, 0.3242, 0.44]]}}, "notes_on_the_results": {"notes": ["Through its 6 I, Li shares edges with 3 Li and 3 Sc. Through its 6 I, Sc shares edges with 6 Li. That count leaves out Cs.", "No moments survive from a start with parallel spins.", "The band gap is indirect, from Γ to the zone-boundary point k = (0, 0.5, 1). The least direct gap lies at Γ. Here k is in the reciprocal axes of the conventional cell."], "on_the_method": {"known_error": "On compounds with a large volume per atom in our tests, it missed measured formation enthalpies by 0.06 eV per atom and volumes by 1.7% on average. Its competing phases and elements may have used any of our builds. Put on one zero, their energies agreed within 0.13 meV per atom in nine of ten, but about one magnetic run in fifty ended in another state."}}, "run_times": {"relaxation_and_ground_state": ["The learned potential PET-MAD, first guess at the structure, which DFT may not use (10 atoms): 8 s on 4 vCPUs (AMD EPYC).", "Our DFT code, r²SCAN+rVV10 single point, 2 runs (10 atoms): 9 s (16 k-points) and 15 s (25 k-points, spin-polarised) on 4 vCPUs (Intel Xeon).", "Our DFT code, r²SCAN+rVV10 relaxation (10 atoms, 25 k-points, 5 steps): 20 s on 4 vCPUs (Intel Xeon).", "Our DFT code, r²SCAN+rVV10 relaxation (10 atoms, 100 k-points, 2 steps): 7 s on 16 vCPUs (Intel Xeon).", "Our DFT code, r²SCAN+rVV10 single point with band energies (10 atoms, 25 k-points, bands at 51 k-points): 13 s on 16 vCPUs (Intel Xeon).", "Our DFT code, r²SCAN+rVV10 single point with band energies, 2 runs (10 atoms, 25 k-points): 12 s (bands at 15 k-points) and 16 s (bands at 25 k-points) on 4 vCPUs (Intel Xeon).", "Our DFT code, r²SCAN+rVV10+SOC single point with band energies, 2 runs (10 atoms, 16 k-points): 5 s (bands at 8 k-points) and 8 s (with a search for the band edges over many further k-points) on 16 vCPUs (Intel Xeon).", "Together these used 14 vCPU-minutes."]}}